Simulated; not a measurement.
{"series": "Crystals in Pnma with 4 Si, 4 Ti and 4 X in the primitive cell: Hall coefficients", "what_changes": "the element X, and at times its site or the structure's type", "about": "These values are gathered from the members' own records, and the series may have further members that aren't given here. A pair of members is compared in the methods that have both. The methods disagree on it if two put it in opposite orders, each by more than any stated margin, and it's otherwise too close to tell if one is within that margin. Signs are counted likewise. A percentage is null where the mean size is within the margin. Agreement between methods doesn't show that they're right.", "quantities": [{"quantity": "the mean weak-field Hall coefficient at 295 K, for equal mean free paths, in 1e-10 m³/C", "methods_and_checks": ["Plane-wave PAW DFT, on perfect crystals at zero pressure, some of which may really be disordered, or stable only at another pressure or temperature. The main method is r²SCAN. Every method takes the main one's 0 K lattice. The transport is semiclassical, and the scattering isn't calculated: all states are assumed to have equal paths. The mean is a third of the Hall tensor's trace, and is negative for electrons. Our Hall coefficients missed their lab check, which was fixed beforehand for equal paths. In 15 nonmagnetic compounds at room temperature, two of them silicides and none an aluminide, the main method's differed from the measured ones by a median 59%, with one sign wrong, and 5 of 14 elements' signs were wrong too. For equal times the compounds' differed by 57%, with no sign wrong. With the phonons' own scattering they differed by 39%, with no sign wrong, in the 14 that gave a value. Most of the measurements are of films or were read off figures, and three doubtful ones were left out. Other studies of three of our worst misses, which we looked for only afterwards, differ from those used by up to tenfold and lie nearer to ours, so these figures may overstate our errors up to twofold."], "members": [{"member": "TiNiSi (Pnma)", "note": "In r²SCAN its bands' parts of the mean Hall coefficient for equal paths nearly cancel, so unequal scattering could change even its sign.", "r²SCAN": -16.4, "PBEsol": -16.8, "LAK": -17.9, "HSE06": -15.5}, {"member": "TiCuSi (Pnma)", "note": "In HSE06 the program warned of a possible lower state, with a gap or unpaired spins, though true metals can get that warning too. None was searched for.", "r²SCAN": 2.78, "PBEsol": 2.92, "LAK": 2.95, "HSE06": 2.81}, {"member": "TiRuSi (Pnma)", "note": "In HSE06 its Fermi surface is small, so a slight shift of its bands or slight doping could change these values greatly. The mean Hall coefficient's sign depends on the scattering: r²SCAN's for equal paths is the opposite of that for equal times, and so may be wrong.", "r²SCAN": -11.1, "PBEsol": -7.26, "LAK": -11.4, "HSE06": 9.43, "r²SCAN with spin–orbit coupling": -11.0}, {"member": "TiRhSi (Pnma)", "note": "In HSE06 the program warned of a possible lower state, with a gap or unpaired spins, though true metals can get that warning too. None was searched for. For a field along at least one axis, the Hall coefficient's sign depends on the scattering. In r²SCAN its bands' parts of the mean Hall coefficient for equal paths nearly cancel, so unequal scattering could change even its sign.", "r²SCAN": 0.724, "PBEsol": 0.819, "LAK": 0.741, "HSE06": 0.531, "r²SCAN with spin–orbit coupling": 0.692}, {"member": "TiPdSi (Pnma)", "note": "For a field along at least one axis, the Hall coefficient's sign depends on the scattering.", "r²SCAN": 49.1, "PBEsol": 35.3, "LAK": 51.3, "HSE06": 73.0, "r²SCAN with spin–orbit coupling": 49.4}, {"member": "TiIrSi (Pnma)", "note": "In HSE06 the program warned of a possible lower state, with a gap or unpaired spins, though true metals can get that warning too. None was searched for. For a field along at least one axis, the Hall coefficient's sign depends on the scattering. In r²SCAN its bands' parts of the mean Hall coefficient for equal paths nearly cancel, so unequal scattering could change even its sign.", "r²SCAN": -0.414, "PBEsol": -0.335, "LAK": -0.528, "HSE06": -0.736, "r²SCAN with spin–orbit coupling": -1.24}, {"member": "TiPtSi (Pnma)", "note": "For a field along at least one axis, the Hall coefficient's sign depends on the scattering.", "r²SCAN": 47.6, "PBEsol": 40.2, "LAK": 49.9, "HSE06": 72.8, "r²SCAN with spin–orbit coupling": 47.6}], "agreement": {"margin": 0.05, "all methods": {"on_each_member's_sign": {"agree": 6, "disagree": 1}, "on_each_pair's_order": {"agree": 17, "disagree": 4}}, "PBEsol against r²SCAN": {"on_each_member's_sign": {"agree": 7, "disagree": 0}, "on_each_pair's_order": {"agree": 20, "disagree": 1}, "mean_difference": -2.49, "mean_absolute_difference_as_percent_of_the_mean_size": 20.1, "mean_absolute_difference_in_changes_between_members_as_percent_of_their_mean_size": 21.6}, "LAK against r²SCAN": {"on_each_member's_sign": {"agree": 7, "disagree": 0}, "on_each_pair's_order": {"agree": 21, "disagree": 0}, "mean_difference": 0.396, "mean_absolute_difference_as_percent_of_the_mean_size": 5.2, "mean_absolute_difference_in_changes_between_members_as_percent_of_their_mean_size": 5.3}, "HSE06 against r²SCAN": {"on_each_member's_sign": {"agree": 6, "disagree": 1}, "on_each_pair's_order": {"agree": 18, "disagree": 3}, "mean_difference": 10.0, "mean_absolute_difference_as_percent_of_the_mean_size": 55.5, "mean_absolute_difference_in_changes_between_members_as_percent_of_their_mean_size": 45.8}, "r²SCAN with spin–orbit coupling against r²SCAN": {"on_each_member's_sign": {"agree": 5, "disagree": 0}, "on_each_pair's_order": {"agree": 10, "disagree": 0}, "mean_difference": -0.0916, "mean_absolute_difference_as_percent_of_the_mean_size": 1.2, "mean_absolute_difference_in_changes_between_members_as_percent_of_their_mean_size": 1.4}}}, {"quantity": "the mean weak-field Hall coefficient at 295 K, for equal relaxation times, in 1e-10 m³/C", "methods_and_checks": ["Plane-wave PAW DFT, on perfect crystals at zero pressure, some of which may really be disordered, or stable only at another pressure or temperature. The main method is r²SCAN. Every method takes the main one's 0 K lattice. The transport is semiclassical, and the scattering isn't calculated: all states are assumed to have equal times. The mean is a third of the Hall tensor's trace, and is negative for electrons. Our Hall coefficients missed their lab check, which was fixed beforehand for equal paths. In 15 nonmagnetic compounds at room temperature, two of them silicides and none an aluminide, the main method's differed from the measured ones by a median 59%, with one sign wrong, and 5 of 14 elements' signs were wrong too. For equal times the compounds' differed by 57%, with no sign wrong. With the phonons' own scattering they differed by 39%, with no sign wrong, in the 14 that gave a value. Most of the measurements are of films or were read off figures, and three doubtful ones were left out. Other studies of three of our worst misses, which we looked for only afterwards, differ from those used by up to tenfold and lie nearer to ours, so these figures may overstate our errors up to twofold."], "members": [{"member": "TiNiSi (Pnma)", "note": "In r²SCAN its bands' parts of the mean Hall coefficient for equal paths nearly cancel, so unequal scattering could change even its sign.", "r²SCAN": -36.9, "PBEsol": -24.5, "LAK": -38.5, "HSE06": -49.4}, {"member": "TiCuSi (Pnma)", "note": "In HSE06 the program warned of a possible lower state, with a gap or unpaired spins, though true metals can get that warning too. None was searched for.", "r²SCAN": 3.01, "PBEsol": 3.04, "LAK": 3.05, "HSE06": 3.37}, {"member": "TiRuSi (Pnma)", "note": "In HSE06 its Fermi surface is small, so a slight shift of its bands or slight doping could change these values greatly. The mean Hall coefficient's sign depends on the scattering: r²SCAN's for equal paths is the opposite of that for equal times, and so may be wrong.", "r²SCAN": 1.7, "PBEsol": 1.07, "LAK": 8.47, "HSE06": 123.0, "r²SCAN with spin–orbit coupling": 2.4}, {"member": "TiRhSi (Pnma)", "note": "In HSE06 the program warned of a possible lower state, with a gap or unpaired spins, though true metals can get that warning too. None was searched for. For a field along at least one axis, the Hall coefficient's sign depends on the scattering. In r²SCAN its bands' parts of the mean Hall coefficient for equal paths nearly cancel, so unequal scattering could change even its sign.", "r²SCAN": 1.48, "PBEsol": 1.72, "LAK": 1.34, "HSE06": 0.858, "r²SCAN with spin–orbit coupling": 1.21}, {"member": "TiPdSi (Pnma)", "note": "For a field along at least one axis, the Hall coefficient's sign depends on the scattering.", "r²SCAN": 5.33, "PBEsol": -2.23, "LAK": 5.01, "HSE06": 14.5, "r²SCAN with spin–orbit coupling": 5.29}, {"member": "TiIrSi (Pnma)", "note": "In HSE06 the program warned of a possible lower state, with a gap or unpaired spins, though true metals can get that warning too. None was searched for. For a field along at least one axis, the Hall coefficient's sign depends on the scattering. In r²SCAN its bands' parts of the mean Hall coefficient for equal paths nearly cancel, so unequal scattering could change even its sign.", "r²SCAN": -1.19, "PBEsol": -0.87, "LAK": -1.44, "HSE06": -1.4, "r²SCAN with spin–orbit coupling": -1.52}, {"member": "TiPtSi (Pnma)", "note": "For a field along at least one axis, the Hall coefficient's sign depends on the scattering.", "r²SCAN": 7.72, "PBEsol": 7.97, "LAK": 6.02, "HSE06": 2.73, "r²SCAN with spin–orbit coupling": 0.393}], "agreement": {"margin": 0.05, "all methods": {"on_each_member's_sign": {"agree": 6, "disagree": 1}, "on_each_pair's_order": {"agree": 11, "disagree": 10}}, "PBEsol against r²SCAN": {"on_each_member's_sign": {"agree": 6, "disagree": 1}, "on_each_pair's_order": {"agree": 16, "disagree": 5}, "mean_difference": 0.721, "mean_absolute_difference_as_percent_of_the_mean_size": 37.4, "mean_absolute_difference_in_changes_between_members_as_percent_of_their_mean_size": 41.8}, "LAK against r²SCAN": {"on_each_member's_sign": {"agree": 7, "disagree": 0}, "on_each_pair's_order": {"agree": 18, "disagree": 3}, "mean_difference": 0.4, "mean_absolute_difference_as_percent_of_the_mean_size": 18.9, "mean_absolute_difference_in_changes_between_members_as_percent_of_their_mean_size": 19.5}, "HSE06 against r²SCAN": {"on_each_member's_sign": {"agree": 7, "disagree": 0}, "on_each_pair's_order": {"agree": 16, "disagree": 5}, "mean_difference": 16.1, "mean_absolute_difference_as_percent_of_the_mean_size": 260.2, "mean_absolute_difference_in_changes_between_members_as_percent_of_their_mean_size": 290.2}, "r²SCAN with spin–orbit coupling against r²SCAN": {"on_each_member's_sign": {"agree": 5, "disagree": 0}, "on_each_pair's_order": {"agree": 7, "disagree": 3}, "mean_difference": -1.45, "mean_absolute_difference_as_percent_of_the_mean_size": 49.8, "mean_absolute_difference_in_changes_between_members_as_percent_of_their_mean_size": 75.4}}}, {"quantity": "the transverse magnetoresistance at 295 K, in 10 T and for a path of 10 nm, in %", "methods_and_checks": ["Plane-wave PAW DFT, on perfect crystals at zero pressure, some of which may really be disordered, or stable only at another pressure or temperature. The main method is r²SCAN. Every method takes the main one's 0 K lattice. The transport is semiclassical, and the scattering isn't calculated: all states are assumed to have equal paths. It's a mean over three axes at right angles, and has no lab check."], "members": [{"member": "TiNiSi (Pnma)", "r²SCAN": 3.5, "PBEsol": 3.9, "LAK": 3.7, "HSE06": 4.7}, {"member": "TiCuSi (Pnma)", "note": "In HSE06 the program warned of a possible lower state, with a gap or unpaired spins, though true metals can get that warning too. None was searched for.", "r²SCAN": 1.6, "PBEsol": 1.5, "LAK": 1.5, "HSE06": 1.6}, {"member": "TiRuSi (Pnma)", "note": "In HSE06 its Fermi surface is small, so a slight shift of its bands or slight doping could change these values greatly.", "r²SCAN": 1.6, "PBEsol": 2.2, "LAK": 1.7, "HSE06": 2.5, "r²SCAN with spin–orbit coupling": 1.7}, {"member": "TiRhSi (Pnma)", "note": "In HSE06 the program warned of a possible lower state, with a gap or unpaired spins, though true metals can get that warning too. None was searched for.", "r²SCAN": 1.3, "PBEsol": 1.3, "LAK": 1.3, "HSE06": 1.3, "r²SCAN with spin–orbit coupling": 1.8}, {"member": "TiPdSi (Pnma)", "r²SCAN": 4.4, "PBEsol": 4.0, "LAK": 4.4, "HSE06": 5.4, "r²SCAN with spin–orbit coupling": 5.0}, {"member": "TiIrSi (Pnma)", "note": "In HSE06 the program warned of a possible lower state, with a gap or unpaired spins, though true metals can get that warning too. None was searched for.", "r²SCAN": 1.0, "PBEsol": 1.1, "LAK": 1.0, "HSE06": 0.83, "r²SCAN with spin–orbit coupling": 1.4}, {"member": "TiPtSi (Pnma)", "r²SCAN": 4.2, "PBEsol": 3.7, "LAK": 4.2, "HSE06": 5.9, "r²SCAN with spin–orbit coupling": 4.3}], "agreement": {"margin": 0.01, "all methods": {"on_each_member's_sign": {"agree": 7, "disagree": 0}, "on_each_pair's_order": {"agree": 17, "disagree": 3, "too_close_to_tell": 1}}, "PBEsol against r²SCAN": {"on_each_member's_sign": {"agree": 7, "disagree": 0}, "on_each_pair's_order": {"agree": 19, "disagree": 1, "too_close_to_tell": 1}, "mean_difference": 0.0143, "mean_absolute_difference_as_percent_of_the_mean_size": 11.9, "mean_absolute_difference_in_changes_between_members_as_percent_of_their_mean_size": 28.5}, "LAK against r²SCAN": {"on_each_member's_sign": {"agree": 7, "disagree": 0}, "on_each_pair's_order": {"agree": 20, "disagree": 0, "too_close_to_tell": 1}, "mean_difference": 0.0286, "mean_absolute_difference_as_percent_of_the_mean_size": 2.3, "mean_absolute_difference_in_changes_between_members_as_percent_of_their_mean_size": 6.1}, "HSE06 against r²SCAN": {"on_each_member's_sign": {"agree": 7, "disagree": 0}, "on_each_pair's_order": {"agree": 19, "disagree": 1, "too_close_to_tell": 1}, "mean_difference": 0.661, "mean_absolute_difference_as_percent_of_the_mean_size": 28.2, "mean_absolute_difference_in_changes_between_members_as_percent_of_their_mean_size": 50.3}, "r²SCAN with spin–orbit coupling against r²SCAN": {"on_each_member's_sign": {"agree": 5, "disagree": 0}, "on_each_pair's_order": {"agree": 9, "disagree": 1}, "mean_difference": 0.34, "mean_absolute_difference_as_percent_of_the_mean_size": 13.6, "mean_absolute_difference_in_changes_between_members_as_percent_of_their_mean_size": 14.4}}}]}